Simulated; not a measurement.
{"formula": "CuMgF4", "space_group": "I4/mcm", "property": "magnetic ground state among collinear orders", "method": {"name": "r²SCAN", "program": "dft", "known_error": "On insulators without a U in our tests, it told rightly whether a magnet has a net moment or is an antiferromagnet in 124 of 135, missed measured ordered moments by 0.4 μB on average, and gave an order to 9 of 22 that really have none. Its competing phases and elements may have used any of our builds. Put on one zero, their energies agreed within 0.13 meV per atom in nine of ten, but about one magnetic run in fifty ended in another state."}, "notes": ["The moments are spins alone, and a site's is that within a sphere whose radius is about 0.4 of its atom's shortest bond."], "caution": "Some of these results are doubtful; see the notes after them.", "structure": {"cell": {"a": 5.015, "c": 9.913}, "sites": [["Cu", "4d", 0, 0.5, 0], ["Mg", "4a", 0, 0, 0.25], ["F", "16l", 0.1908, 0.6908, 0.1343]], "relaxed_in": "r²SCAN", "starting_structure": "a calculated one from the Materials Project"}, "values": {"magnetic_order": "antiferromagnetic", "kind_of_order_is_decided_in_this_method": true, "net_moment_μB_per_formula_unit": 0.0, "site_moments_μB": {"Cu": [0.77, -0.77], "F": [0.05, -0.05]}, "list_of_orders": [{"order": "the ground state's order (spins opposed in none of the Cu–Cu pairs at 3.55 Å and all at 4.96 Å)", "energy_meV_per_magnetic_atom": -2.8}, {"order": "spins opposed in all of the Cu–Cu pairs at 3.55 Å and none at 4.96 Å", "energy_meV_per_magnetic_atom": -2.6}, {"order": "spins opposed in half of the Cu–Cu pairs at 3.55 Å and half at 4.96 Å", "energy_meV_per_magnetic_atom": -1.3}, {"order": "spins opposed in half of the Cu–Cu pairs at 3.55 Å and all at 4.96 Å", "energy_meV_per_magnetic_atom": -1.3}, {"order": "parallel spins", "energy_meV_per_magnetic_atom": 0}]}, "ground_state": {"method": "r²SCAN", "program": "dft", "energy_above_hull_meV_per_atom": 77}, "notes_on_the_results": {"notes": ["By their coarse meshes of k-points, the list's energies can be several meV off.", "Spins are parallel out to 3.55 Å, and opposed in all of the Cu–Cu pairs at 4.96 Å and in none at 5.02 Å. The spins form alternating (001) layers, 5.0 Å apart.", "This is the lowest state found from eight collinear starts. The list's distances and energies, per Cu, are from rougher runs with fewer k-points, on the structure relaxed from parallel spins. With the full k-points, and relaxed only where that promised a gain, this state lies 2.8 meV per Cu below parallel spins. Relaxing this order promised next to no gain, so its structure is the one to which the parallel start relaxed. The list leaves out further states, from −1.3 up.", "Without a U, the gap in r²SCAN of a compound with moments on an open d shell can be several times too narrow."]}}